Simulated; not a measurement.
{"formula": "LiI", "space_group": "Fm-3m", "property": "the optical frequencies, with the atoms that move in each", "method": {"name": "lattice dynamics at Γ, starting from the crystal as relaxed in vdW-DF3-opt2", "program": "VASP 6.6.1", "run_in": "vdW-DF3-opt2", "as_run": ["VASP calculated the vibrations at Γ from displacements in vdW-DF3-opt2, for the relaxed crystal."], "in_general": "The harmonic frequencies at the zone centre of the primitive cell are calculated in the ground state's own method and magnetic order, for a metal or an insulator. They leave out the longitudinal shift, anharmonicity and the rest of the zone, so they can't show that a crystal is stable. Against 15 or more crystals' measurements, r²SCAN's and HSE06's highest frequency was typically 2 or 3% off, more if soft. Our DFT code gives the force constants, or VASP the forces on displaced atoms, from which our own scripts take them. The scripts impose the crystal's symmetry and the acoustic sum rule, and find the modes."}, "notes": ["VASP calculated the vibrations at Γ from displacements in vdW-DF3-opt2, for the relaxed crystal."], "values": {"lowest_optical_vibration_at_Γ_in_cm⁻¹": 151, "highest_vibration_at_Γ_without_the_longitudinal_shift_in_cm⁻¹": 151}, "structure": {"cell": {"a": 5.934}, "sites": [["Li", "4a", 0, 0, 0], ["I", "4b", 0.5, 0.5, 0.5]], "relaxed_in": "vdW-DF3-opt2", "starting_structure": "a measured one from the Crystallography Open Database"}, "notes_on_the_results": {"notes": ["Optical vibrations at Γ in cm⁻¹: 151 (×3). Its kinetic energy is 95% Li. In a polar crystal these are the transverse frequencies.", "Each element's frequency in cm⁻¹, if one of its atoms moved in every primitive cell, all in step, with the other atoms held, as a root mean square over sites and directions: Li 147 and I 34. The root mean square of all the frequencies at Γ, with the three acoustic ones as zero, is 107 cm⁻¹."]}, "run_times": {"this_calculation": ["VASP, vdW-DF3-opt2 forces in one displaced cell for Γ phonons, 2 runs (2 atoms, 6×6×6 k-mesh): 13 to 32 s each on 16 vCPUs (AMD EPYC)."]}}